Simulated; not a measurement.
{"formula": "VFeB", "space_group": "Pmma", "property": "altermagnetism and spin splitting", "method": {"name": "r²SCAN", "program": "dft", "known_error": "Its classing of a given order agreed with a second analysis for all 137 antiferromagnets in our tests, so it is as sure as the calculated order and structure."}, "notes": ["The remaining notes are on the crystal's structure and ground state.", "r²SCAN puts the magnetic metals Cr, Fe and Co too low in energy beside many of their compounds, so one that has been made can seem unstable, most of all where that element is among its competing phases.", "A non-collinear magnetic order, of which none was calculated, may be lower.", "r²SCAN can give a metal moments that are too large, or that the real one lacks, and can choose the wrong order."], "structure": {"cell": {"a": 9.907, "b": 2.981, "c": 5.78}, "sites": [["V", "2e", 0.25, 0, 0.146], ["V", "4i", 0.045, 0, 0.7687], ["Fe", "2f", 0.25, 0.5, 0.8019], ["Fe", "4j", 0.1234, 0.5, 0.4249], ["B", "2e", 0.25, 0, 0.5515], ["B", "4j", 0.086, 0.5, 0.0522]], "relaxed_in": "r²SCAN", "starting_structure": "a calculated one from the Alexandria database"}, "values": {"is_altermagnet": false, "largest_spin_moment_within_a_sphere_μB": 1.6, "best_other_order_less_best_altermagnet_meV_per_magnetic_atom": -8.4}, "ground_state": {"method": "r²SCAN", "program": "dft", "energy_above_hull_meV_per_atom": 115, "magnetic_order": "antiferromagnetic"}, "notes_on_the_results": {"notes": ["In the calculated order, spins are opposed in all of the Fe1–Fe2 pairs at 2.51 Å and in all of the Fe2–Fe2 pairs at 2.59 Å. An element's sites are numbered as they come in the structure. The real crystal's pattern can be another.", "It isn't an altermagnet, since an inversion takes one spin's atoms to the other's, which makes the two spins' bands the same at every k-point. Of the orders that were searched, the best altermagnet lies 8.4 meV per Fe higher. That compares the best order of each sort on the structure and k-points of the search's rougher runs, and so leaves out what each gains by relaxing."]}}